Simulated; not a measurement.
{"formula": "BaAl2Cl8", "space_group": "P2/c", "property": "electric field gradients and quadrupole couplings", "method": {"name": "r²SCAN+rVV10", "program": "dft", "known_error": "In our tests on 74 crystals, 83 quadrupole couplings of various elements lay typically 10% from the measured ones, and within 25% four times in five, though small ones can be far off."}, "notes": ["The gradients are for atoms at rest. Vzz is the tensor's principal value of largest size. A coupling is the size of eQVzz/h, for the isotope's tabulated quadrupole moment Q (Stone, IAEA, INDC(NDS)-0833, 2021). A site's number counts its element's sites in the structure's order.", "The remaining notes are on the crystal's structure and ground state.", "The gap of a halide in r²SCAN+rVV10 is typically 25 to 35% too narrow, by our tests."], "caution": "Some of these results are doubtful; see the notes after them.", "structure": {"cell": {"a": 7.541, "b": 7.114, "c": 12.41, "beta": 102.79}, "sites": [["Ba", "2e", 0, 0.1405, 0.25], ["Al", "4g", 0.2114, 0.2807, 0.947], ["Cl", "4g", 0.0728, 0.208, 0.602], ["Cl", "4g", 0.2602, 0.4441, 0.3897], ["Cl", "4g", 0.2929, 0.28, 0.1239], ["Cl", "4g", 0.3554, 0.0749, 0.8734]], "relaxed_in": "r²SCAN+rVV10", "starting_structure": "a calculated one from the Materials Project"}, "values": {"sites": {"Ba": {"Vzz_1e21_V_per_m2": 4.73, "asymmetry": 0.69, "isotope": "137Ba", "quadrupole_coupling_size_MHz": 27.0, "highest_NQR_line_MHz": 14.5}, "Al": {"Vzz_1e21_V_per_m2": -0.43, "asymmetry": 0.99, "isotope": "27Al", "quadrupole_coupling_size_MHz": 1.51, "highest_NQR_line_MHz": 0.401}, "Cl1": {"Vzz_1e21_V_per_m2": 10.1, "asymmetry": 0.24, "Vzz_axis": "towards a neighbouring Al", "isotope": "35Cl", "quadrupole_coupling_size_MHz": 19.9, "highest_NQR_line_MHz": 10.1}, "Cl2": {"Vzz_1e21_V_per_m2": 12.1, "asymmetry": 0.28, "Vzz_axis": "towards a neighbouring Al", "isotope": "35Cl", "quadrupole_coupling_size_MHz": 23.9, "highest_NQR_line_MHz": 12.1}, "Cl3": {"Vzz_1e21_V_per_m2": 11.7, "asymmetry": 0.27, "Vzz_axis": "towards a neighbouring Al", "isotope": "35Cl", "quadrupole_coupling_size_MHz": 23.1, "highest_NQR_line_MHz": 11.7}, "Cl4": {"Vzz_1e21_V_per_m2": 11.1, "asymmetry": 0.39, "Vzz_axis": "towards a neighbouring Al", "isotope": "35Cl", "quadrupole_coupling_size_MHz": 21.9, "highest_NQR_line_MHz": 11.2}}}, "ground_state": {"method": "r²SCAN+rVV10", "program": "dft", "energy_above_hull_meV_per_atom": 0, "magnetic_order": "none"}, "notes_on_the_results": {"notes": ["By Löwdin's projections, Cl2's p orbital along the axis of Vzz holds 1.68 electrons, and the two across it 1.89 each on average; Cl3's p orbital along the axis of Vzz holds 1.68 electrons, and the two across it 1.88 each on average; Cl4's p orbital along the axis of Vzz holds 1.69 electrons, and the two across it 1.88 each on average. These counts move charge from anions to cations, so they compare only between sites with like neighbours, and to about 0.03 electron. In our tests such counts followed large changes of a gradient, but not always those of about 10%.", "Where the asymmetry is near 1, Vzz's sign and axis say little.", "The remaining notes are on the crystal's structure and ground state.", "Learned potentials relaxed some other structures of this formula and put them higher, and DFT didn't calculate them, so one may still be lower."]}, "run_times": {"this_property": ["r²SCAN+rVV10 single point with electric field gradients (22 atoms, 60 k-points): 16 s on 16 vCPUs (AMD EPYC).", "r²SCAN+rVV10 single point (22 atoms, 60 k-points): 16 s on 16 vCPUs (AMD EPYC).", "Together these used 8.5 vCPU-minutes."]}}